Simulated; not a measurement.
{"material": "P-3m1 PtSe₂(0001) on Pnma TiSi(001)", "family": "joints between two conductors", "design": {"substrate": "TiSi", "film": "PtSe2", "fit": 1}, "method": "One abrupt interface between two stoichiometric slabs in vacuum, at 0 K, with the film strained to the substrate. Indices are on the axes of each space group's standard setting. Each crystal was relaxed beforehand in r²SCAN+rVV10 in VASP. The learned potential PET-MAD ranked its faces and endings, and with D3 chose the arrangement, and but for magnetic metals and some other magnets set the film's thinning and inner displacements and each slab's far face, which DFT holds as they are. r²SCAN+rVV10 in our DFT code (PAW, 480 eV, dipole correction) relaxed up to 6 Å on each side of the interface, and the same atoms of each slab alone, for up to three pairs of endings. The values are those of the pair with the highest work of separation less the cost of its two cuts, which is the potential's less what the bare slabs gain in DFT.", "check_against_measurements": {"summary": "The works were compared with published values for 30 pairs. The 6 pairs of solid elements, whose values rest on estimated surface energies, were 0.27 J/m² off (root mean square), but the 24 of a metal on a carbide, nitride or boride, mostly measured as liquid drops and then raised by 28% (the median by which the solid metals' calculated surface energies exceed their liquids' measured surface tensions), were 1.3 J/m² too high on average, and their differences hardly beat predicting none (1.15 against 1.26 J/m²). The work functions of 41 faces, nearly all of elements, were 0.31 eV off, and 0.11 eV too low on average. Works between other compounds, and the distance, are unchecked. About a fifth of the library was added after this comparison: most of its magnets, ordered alloys and semimetals, every crystal of over 24 atoms, and those with Pr, Nd or a noble gas.", "properties": {"work of separation": {"bar": "missed, with an error in a change of 1.18 J/m², against a bar of 0.45 and 1.44 for predicting no change", "least_change_taken_as_resolved": "1.45 J/m²"}, "contact potential": {"bar": "missed, with an error in a change of 0.41 eV, against a bar of 0.30 and 0.82 for predicting no change", "least_change_taken_as_resolved": "0.45 eV"}}}, "warnings": ["Nothing tests how far the two crystals would react in time, or whether this interface could be grown. Other faces, endings or oxygen contents can give very different values."], "caution": "Some of these results are doubtful; see the notes after them.", "substrate": {"formula": "TiSi", "space_group": "Pnma", "lattice_lengths_A": [6.5, 3.627, 4.988], "face": "(001)", "cells_in_the_ending": 1, "outer_planes_before_relaxing": "TiSi, TiSi at 1.2 Å, TiSi at 2.5 Å", "on_the_relaxed_bare_face": "each element's outermost atom lies at a depth of 0.0 Å for Si and 0.1 Å for Ti", "bare_work_function_eV": 3.98}, "film": {"formula": "PtSe2", "space_group": "P-3m1", "lattice_lengths_A": [3.73, 3.73, 5.346], "face": "(0001)", "cells_in_the_ending": 1, "outer_planes_before_relaxing": "Se, Pt at 1.3 Å, Se at 2.6 Å", "on_the_relaxed_bare_face": "each element's outermost atom lies at a depth of 0.0 Å for Se and 1.3 Å for Pt", "note": "The lattice lengths are the unstrained crystal's, and the bare levels the strained film's.", "bare_work_function_eV": 4.94}, "fit": "2 cells of PtSe₂(0001) on 1 of TiSi(001), with [11-20] along [010], in 23.6 Å² and 38 atoms; the film is strained by +0.6% and −2.8% in the plane and +1.9% along its normal", "values": {"work_of_separation_J_per_m2": 1.02, "shortest_distance_across_A": 2.63, "contact_potential_eV": 0.96}, "standard_errors": {"contact_potential_eV": 0.19}, "definitions": {"work_of_separation_J_per_m2": "The energy to part the interface into two relaxed slabs, with the film still strained.", "shortest_distance_across_A": "The shortest distance between an atom of the substrate and one of the film.", "contact_potential_eV": "The film's work function less the substrate's, on the bare faces that join.", "standard_errors": "Rough allowances for tied endings, a field in a slab, charge in r²SCAN's bands or a semimetal's gap on the k-mesh. They aren't statistical, and leave out the method's own error."}, "search": ["the learned potential PET-MAD, with D3's dispersion, relaxed 32 placings, and has a work of separation of 1.36 J/m² for this one", "TiSi ends, before relaxing and in one cell of its face, in TiSi, TiSi at 1.2 Å, TiSi at 2.5 Å", "PtSe₂ ends, before relaxing and in one cell of its face, in Se, Pt at 1.3 Å, Se at 2.6 Å"], "other_endings": [], "bonding": "shortest distance across 2.63 Å (Se–Ti, the film's atom first); contacts within 1.17 times their covalent radii and 0.7 Å of both atoms' shortest: Se–Ti 12.7 per nm² at 2.63–2.90 Å, Pt–Ti 4.2 per nm² at 3.32 Å", "structure": {"cell_A": [[3.627, 0.0, 0.0], [0.0, 6.5, 0.0], [0.0, 0.0, 40.32]], "symbols": "Ti Si Si Ti Ti Si Si Ti Ti Si Si Ti Ti Si Si Ti Ti Si Si Ti Se Pt Se Se Pt Se Se Pt Se Se Pt Se Se Pt Se Se Pt Se", "substrate_atoms": 20, "positions_from_the_learned_potential_A": [[0.9, 1.91, 7.12], [2.72, 0.22, 7.02], [2.72, 3.55, 7.95], [0.9, 5.38, 8.18], [2.72, 1.16, 9.47], [0.91, 2.98, 9.5], [0.91, 6.21, 10.58], [2.72, 4.4, 10.63], [0.91, 2.11, 11.92], [2.72, 0.29, 12.0], [2.72, 3.54, 13.05], [0.91, 5.35, 13.13], [2.72, 1.16, 14.4], [0.91, 2.96, 14.5], [0.91, 6.25, 15.53], [2.72, 4.45, 15.54], [0.91, 2.11, 16.96], [2.72, 0.32, 16.99], [2.72, 3.5, 17.89], [0.9, 5.28, 18.05], [2.72, 3.21, 33.3], [0.9, 4.31, 31.97], [0.9, 2.17, 30.66], [2.72, 3.33, 27.93], [0.9, 4.44, 26.6], [0.9, 2.29, 25.27], [2.71, 3.43, 22.6], [0.9, 4.49, 21.25], [0.9, 2.33, 19.89], [0.9, 6.46, 33.3], [2.72, 1.06, 31.97], [2.72, 5.42, 30.66], [0.9, 0.08, 27.93], [2.72, 1.19, 26.6], [2.72, 5.54, 25.27], [0.9, 0.13, 22.62], [2.72, 1.3, 21.31], [2.72, 5.76, 19.92]], "relaxed_positions_A": [[0.9, 1.91, 7.12], [2.72, 0.22, 7.02], [2.72, 3.55, 7.95], [0.9, 5.38, 8.18], [2.72, 1.16, 9.47], [0.91, 2.98, 9.5], [0.91, 6.21, 10.58], [2.72, 4.4, 10.63], [0.91, 2.11, 11.92], [2.72, 0.29, 12.0], [2.72, 3.54, 13.05], [0.91, 5.36, 13.13], [2.72, 1.16, 14.4], [0.91, 2.98, 14.53], [0.91, 6.28, 15.54], [2.72, 4.49, 15.55], [0.91, 2.12, 17.03], [2.72, 0.32, 16.99], [2.72, 3.56, 17.89], [0.91, 5.29, 18.08], [2.72, 3.18, 33.33], [0.9, 4.29, 32.0], [0.9, 2.15, 30.69], [2.72, 3.31, 27.96], [0.9, 4.41, 26.63], [0.9, 2.27, 25.3], [2.72, 3.38, 22.63], [0.9, 4.43, 21.28], [0.9, 2.23, 19.92], [0.9, 6.43, 33.33], [2.72, 1.04, 32.0], [2.72, 5.4, 30.69], [0.9, 0.06, 27.96], [2.72, 1.16, 26.63], [2.72, 5.52, 25.3], [0.9, 0.08, 22.67], [2.72, 1.23, 21.36], [2.72, 5.71, 19.94]], "largest_force_eV_per_A": 0.022}, "notes_on_the_results": {"warnings": ["PtSe₂ has few states at its Fermi level, which its faces, strain or doping can therefore move, and it's calculated without spin–orbit coupling. On this k-mesh its slab shows a gap of 0.38 eV, within which that level is unsure, and the standard errors allow half of it.", "The calculated cell of PtSe₂ differs in shape from its measured one by over 5%, so the fit and the strains may not be the real crystal's."]}, "run_times": ["structure search with the learned potential PET-MAD and D3 (38 atoms): 87 s on 16 vCPUs (Intel Xeon).", "r²SCAN+rVV10 relaxation of a slab in our DFT code, 3 runs (18 to 38 atoms): 41 to 104 s each on 16 vCPUs (AMD EPYC, Intel Xeon).", "r²SCAN+rVV10 single point of a slab in our DFT code, 3 runs (18 to 38 atoms): 83 to 205 s each on 16 vCPUs (Intel Xeon)."]}